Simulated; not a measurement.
{"formula": "Mn2Co21B6", "space_group": "Fm-3m", "property": "phonon-limited electrical resistivity", "method": {"name": "An attempt at harmonic phonons and their coupling to each spin's electrons by linear response in PBEsol, without spin–orbit coupling, and then at the Boltzmann equation with the spins held as they came out, whose result our own script scales to the converged plasma energies", "program": "dft"}, "notes": ["Magnons and disorder of the spins are left out. They add to the resistivity and mix the two spins' currents, the more so the nearer the ordering temperature is, which isn't calculated here.", "These numbers are for spins that are held in order, which can itself make directions differ. If the real crystal orders only below 300 K, or not at all, then at 300 K its current isn't polarised, and any disordered moments may scatter more than the phonons do.", "It's in PBEsol since we don't run r²SCAN's linear response on magnets.", "The remaining notes are on the crystal's structure and ground state.", "r²SCAN puts the magnetic metals Cr, Fe and Co too low in energy beside many of their compounds, so one that has been made can seem unstable, most of all where that element is among its competing phases.", "r²SCAN can give a metal moments that are too large, or that the real one lacks, and can choose the wrong order."], "caution": "Some of these results are doubtful; see the notes after them.", "values": {"resistivity_300K_microohm_cm": null}, "structure": {"cell": {"a": 10.414}, "sites": [["Mn", "8c", 0.25, 0.25, 0.25], ["Co", "4a", 0, 0, 0], ["Co", "32f", 0.3832, 0.3832, 0.3832], ["Co", "48h", 0, 0.1716, 0.1716], ["B", "24e", 0.2727, 0, 0]], "relaxed_in": "r²SCAN", "starting_structure": "a calculated one from the Materials Project"}, "ground_state": {"method": "r²SCAN", "program": "dft", "energy_above_hull_meV_per_atom": 44, "magnetic_order": "ferromagnetic"}, "notes_on_the_results": {"notes": ["No value is given. Its Fermi surface has features that are too fine for the mesh. There were 2 runs, in which the phonons' mesh, the k-points and the Fermi surface's mesh stood for supercells of the following widths. At 15, 29 and 87 Å, the Fermi surface wasn't well resolved. At 15, 29 and 116 Å, the same happened. No larger mesh was tried, by our limits on a calculation's memory and time.", "The run's numbers follow all the same. They may be far off.", "The DFT code relaxed the crystal again in PBEsol, starting from the ground state's magnetic order, where its volume is 4.1% smaller. The moments within its atoms' spheres are 34% below the ground state's, and its net moment is 24.64 μB per formula unit, against the ground state's 36.26. Linear response gave its harmonic phonons and their coupling to each spin's electrons, on a mesh that stands for a supercell 15 Å wide.", "With the spins held as they came out, the Boltzmann equation gives a perfect crystal 119 μΩ cm from phonons at 300 K. The mean free path, weighted by the current, is 2.59 nm. That is so short that a real crystal's resistivity would begin to saturate.", "Carriers, in PBEsol: those of the majority spin have a plasma energy of 1.30 eV and 0.54 states per eV per atom, with λ = 0.32 and λ_tr = 0.32. Those of the minority have a plasma energy of 1.51 eV and 1.01 states per eV per atom, with λ = 0.76 and λ_tr = 0.82. λ_tr counts each collision by how much it turns the current.", "By Ziman's formula, each spin's conductivity goes as its plasma energy squared over λ_tr. If only phonons scatter, and no collision flips a spin, the current's spin polarisation is then +30%.", "By Drude's formula, the resistivity is scaled from the plasma energies on the Fermi surface's mesh to the converged ones. On half as many points along each axis of that mesh, it differs by 14%. For a spin that carries much of the current, the density of states on the mesh for the Fermi surface is 15% above the converged one, so λ is probably about as much too high. These numbers are from the run at 15, 29 and 116 Å."], "on_the_method": {"known_error": "It leaves out magnons and disorder of the spins, and in our tests it gave 0.24 to 0.79 times the measured resistivities of seven magnets that are ordered at 300 K, and Fe's current a polarisation of 21%, against 77% measured in a film (arXiv:2412.20531). Those runs had passed the checks that this one failed."}}, "run_times": {"this_property": ["PBEsol single point (29 atoms, 3×3×3 k-mesh, spin-polarised): 11 s on 4 vCPUs (AMD EPYC).", "PBEsol single point (29 atoms, 7×7×7 k-mesh, spin-polarised): 15 s on 16 vCPUs (AMD EPYC).", "PBEsol relaxation (29 atoms, 5×5×5 k-mesh, spin-polarised, 6 steps): 18 s on 16 vCPUs (AMD EPYC).", "PBEsol DFPT electron–phonon coupling with its ground state and Boltzmann resistivity, 2 runs (29 atoms, 4×4×4 k-mesh, 2×2×2 q-mesh, spin-polarised): 9.7 h (12×12×12 fine k- and q-mesh) and 11 h (16×16×16 fine k- and q-mesh) on 60 vCPUs (Intel Xeon).", "Together these used 1248 vCPU-hours."]}}